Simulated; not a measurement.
{"material": "Pt(111) on Ti-ended Ti₂SC(0001) (211 MAX structure)", "family": "metal films on ceramics with which they would react", "design": {"metal": "Pt(111)", "substrate": "Ti2SC(0001):Ti"}, "interface": "Pt(111) on Ti-ended Ti₂SC(0001) (211 MAX structure)", "metal_structure": "fcc", "model": "A clean film on a clean face, at 0 K. It is strained to a common cell with at least six of its atoms to a layer, and never to a smaller one or a multiple of that, even where the two lattices match, so it usually meets the face at many different sites. The work of adhesion is the work to part them, or twice the metal's surface energy if that is less. The contact angle follows from it by the Young–Dupré equation.", "method": "r²SCAN+rVV10 with PAW at 450 eV, in the DFT code. The learned potential PET-MAD searched for the face's reconstruction and the film's placing, and DFT relaxed the lowest that it found, with the ceramic's lower half held and the film's outer layers rigid. There is no dipole correction. Each material's crystal and surface energy, and an insulator's band edges, were calculated once beforehand, and aren't among this design's timed runs.", "check_against_measurements": {"summary": "This method failed its check. On 45 pairs that would react, changes in the work of adhesion were 1.3 J/m² from those of liquid drops, mostly read at second hand, where 0.45 was allowed and predicting none gives 0.94. Under half of the large changes had the right sign. The drops' works were divided by 0.78, for temperature. A real drop lies on the products of its reaction, while this film lies on the unreacted crystal. The angle was not scored, and the height and any barrier are unchecked.", "properties": {}}, "warnings": ["This face's ending names its highest atoms, or an ionic crystal's highest cation, which needn't make up its whole outer plane."], "work_of_adhesion_J_per_m2": 4.2, "work_to_part_J_per_m2": 5.9, "work_to_part_before_sides_relax_J_per_m2": 6.12, "work_to_part_by_PET_MAD_J_per_m2": 5.35, "contact_angle_degrees": 0, "metal_surface_energy_J_per_m2": 2.1, "ceramic_surface_energy_mean_of_both_faces_J_per_m2": 2.76, "first_layer_above_highest_ceramic_atom_angstrom": 2.19, "first_layer_to_nearest_ceramic_atom": {"Pt–S": {"least_angstrom": 6.24, "mean_angstrom": 6.27}, "Pt–Ti": {"least_angstrom": 2.41, "mean_angstrom": 2.55}, "Pt–C": {"least_angstrom": 3.28, "mean_angstrom": 3.52}}, "in_the_top_angstrom_of_a_cell_of_the_bare_face": "1 Ti", "area_angstrom2": 61.9, "film_principal_strains": [0.0152, 0.0152], "angle_as_laid_between_film_shortest_in_plane_bond_and_face_shortest_repeat_degrees": 19.1, "k_mesh": [4, 4, 1], "crystals": ["Ti₂SC is indexed in P63/mmc, with a = 3.195 Å, c = 11.201 Å, as DFT relaxed it. It started from the Crystallography Open Database's entry 9008971, which PET-MAD relaxed first."], "structure_relaxed_by_PET_MAD": {"cell_angstrom": [[1.598, -8.302, 0.0], [7.989, -2.767, 0.0], [0.0, 0.0, 29.592]], "elements": ["S", "S", "S", "S", "S", "S", "S", "Ti", "Ti", "Ti", "Ti", "Ti", "Ti", "Ti", "C", "C", "C", "C", "C", "C", "C", "Ti", "Ti", "Ti", "Ti", "Ti", "Ti", "Ti", "S", "S", "S", "S", "S", "S", "S", "Ti", "Ti", "Ti", "Ti", "Ti", "Ti", "Ti", "C", "C", "C", "C", "C", "C", "C", "Ti", "Ti", "Ti", "Ti", "Ti", "Ti", "Ti", "Pt", "Pt", "Pt", "Pt", "Pt", "Pt", "Pt", "Pt", "Pt", "Pt", "Pt", "Pt", "Pt", "Pt", "Pt", "Pt", "Pt", "Pt", "Pt", "Pt", "Pt", "Pt", "Pt", "Pt", "Pt", "Pt", "Pt", "Pt", "Pt", "Pt", "Pt", "Pt", "Pt", "Pt", "Pt", "Pt"], "positions_angstrom": [[6.39, -7.38, 5.5], [3.195, -7.38, 5.5], [4.793, -4.612, 5.5], [1.597, -4.612, 5.5], [3.195, -1.845, 5.5], [7.988, -4.612, 5.5], [7.988, -10.147, 5.5], [4.792, -6.457, 7.004], [1.597, -6.457, 7.004], [3.194, -3.69, 7.004], [7.988, -6.457, 7.004], [1.597, -0.922, 7.004], [6.39, -3.69, 7.004], [6.39, -9.224, 7.004], [7.988, -8.302, 8.258], [4.793, -8.302, 8.258], [6.391, -5.534, 8.258], [3.195, -5.534, 8.258], [4.793, -2.767, 8.258], [1.597, -2.767, 8.258], [9.586, -11.069, 8.258], [6.391, -7.38, 9.351], [3.196, -7.38, 9.351], [4.793, -4.612, 9.351], [1.598, -4.612, 9.351], [3.196, -1.845, 9.351], [7.989, -4.612, 9.351], [7.989, -10.147, 9.351], [4.793, -6.462, 11.058], [1.598, -6.455, 11.058], [3.195, -3.692, 11.056], [7.987, -6.458, 11.062], [1.592, -0.924, 11.058], [6.389, -3.69, 11.056], [6.388, -9.227, 11.056], [6.381, -7.398, 12.755], [3.192, -7.379, 12.739], [4.791, -4.623, 12.757], [1.614, -4.61, 12.755], [3.184, -1.84, 12.757], [7.973, -4.599, 12.758], [7.993, -10.144, 12.757], [8.006, -8.301, 13.903], [4.79, -8.336, 13.892], [6.382, -5.559, 13.908], [3.219, -5.517, 13.894], [4.789, -2.768, 13.854], [1.579, -2.751, 13.909], [-0.035, 0.012, 13.894], [4.76, -6.516, 15.033], [1.661, -6.458, 15.032], [3.193, -3.625, 15.046], [7.988, -6.466, 14.967], [1.559, -0.863, 15.032], [6.325, -3.724, 15.047], [6.443, -9.256, 15.047], [5.326, -5.402, 17.201], [2.553, -4.691, 17.205], [7.955, -6.418, 17.371], [4.773, -2.741, 17.133], [2.18, -1.903, 17.211], [7.557, -3.668, 17.207], [5.785, -8.157, 17.193], [3.176, -7.355, 17.102], [8.386, -9.209, 17.2], [6.338, -6.716, 19.595], [3.701, -5.816, 19.545], [9.022, -7.688, 19.594], [5.845, -3.938, 19.564], [3.194, -3.07, 19.565], [8.527, -4.876, 19.596], [6.869, -9.509, 19.564], [4.237, -8.578, 19.544], [9.564, -10.422, 19.546], [7.435, -7.962, 21.826], [4.772, -7.039, 21.826], [2.109, -6.117, 21.826], [6.902, -5.194, 21.826], [4.239, -4.272, 21.826], [1.577, -3.35, 21.826], [6.37, -2.427, 21.826], [3.707, -1.505, 21.826], [1.044, -0.582, 21.826], [5.305, -5.502, 24.092], [2.642, -4.58, 24.092], [7.967, -6.424, 24.092], [4.772, -2.735, 24.092], [2.109, -1.812, 24.092], [7.435, -3.657, 24.092], [5.837, -8.269, 24.092], [3.174, -7.347, 24.092], [8.5, -9.192, 24.092]]}, "structure_relaxed_by_DFT": {"cell_angstrom": [[1.598, -8.302, 0.0], [7.989, -2.767, 0.0], [0.0, 0.0, 29.592]], "elements": ["S", "S", "S", "S", "S", "S", "S", "Ti", "Ti", "Ti", "Ti", "Ti", "Ti", "Ti", "C", "C", "C", "C", "C", "C", "C", "Ti", "Ti", "Ti", "Ti", "Ti", "Ti", "Ti", "S", "S", "S", "S", "S", "S", "S", "Ti", "Ti", "Ti", "Ti", "Ti", "Ti", "Ti", "C", "C", "C", "C", "C", "C", "C", "Ti", "Ti", "Ti", "Ti", "Ti", "Ti", "Ti", "Pt", "Pt", "Pt", "Pt", "Pt", "Pt", "Pt", "Pt", "Pt", "Pt", "Pt", "Pt", "Pt", "Pt", "Pt", "Pt", "Pt", "Pt", "Pt", "Pt", "Pt", "Pt", "Pt", "Pt", "Pt", "Pt", "Pt", "Pt", "Pt", "Pt", "Pt", "Pt", "Pt", "Pt", "Pt", "Pt"], "positions_angstrom": [[6.39, -7.38, 5.5], [3.195, -7.38, 5.5], [4.793, -4.612, 5.5], [1.597, -4.612, 5.5], [3.195, -1.845, 5.5], [7.988, -4.612, 5.5], [7.988, -10.147, 5.5], [4.792, -6.457, 7.004], [1.597, -6.457, 7.004], [3.194, -3.69, 7.004], [7.988, -6.457, 7.004], [1.597, -0.922, 7.004], [6.39, -3.69, 7.004], [6.39, -9.224, 7.004], [7.988, -8.302, 8.258], [4.793, -8.302, 8.258], [6.391, -5.534, 8.258], [3.195, -5.534, 8.258], [4.793, -2.767, 8.258], [1.597, -2.767, 8.258], [9.586, -11.069, 8.258], [6.391, -7.38, 9.351], [3.196, -7.38, 9.351], [4.793, -4.612, 9.351], [1.598, -4.612, 9.351], [3.196, -1.845, 9.351], [7.989, -4.612, 9.351], [7.989, -10.147, 9.351], [4.795, -6.461, 11.055], [1.6, -6.454, 11.054], [3.196, -3.692, 11.05], [7.989, -6.457, 11.055], [1.594, -0.923, 11.054], [6.393, -3.691, 11.05], [6.39, -9.224, 11.049], [6.386, -7.393, 12.747], [3.196, -7.38, 12.726], [4.797, -4.619, 12.746], [1.615, -4.612, 12.746], [3.19, -1.844, 12.747], [7.982, -4.602, 12.75], [7.994, -10.143, 12.746], [8.004, -8.304, 13.875], [4.796, -8.323, 13.867], [6.39, -5.55, 13.881], [3.213, -5.523, 13.869], [4.794, -2.767, 13.836], [1.592, -2.756, 13.88], [-0.021, 0.006, 13.868], [4.769, -6.504, 14.991], [1.653, -6.46, 14.993], [3.205, -3.647, 15.0], [7.996, -6.467, 14.953], [1.571, -0.871, 14.992], [6.345, -3.708, 15.0], [6.424, -9.251, 14.998], [5.316, -5.414, 17.185], [2.559, -4.673, 17.183], [7.953, -6.414, 17.366], [4.772, -2.735, 17.12], [2.168, -1.886, 17.193], [7.545, -3.664, 17.19], [5.792, -8.167, 17.175], [3.177, -7.35, 17.073], [8.406, -9.203, 17.183], [6.328, -6.71, 19.526], [3.703, -5.816, 19.473], [9.019, -7.686, 19.527], [5.852, -3.93, 19.497], [3.189, -3.077, 19.499], [8.528, -4.867, 19.529], [6.858, -9.497, 19.497], [4.226, -8.578, 19.473], [9.562, -10.407, 19.474], [7.428, -7.961, 21.736], [4.765, -7.038, 21.736], [2.102, -6.116, 21.736], [6.896, -5.194, 21.736], [4.233, -4.271, 21.736], [1.57, -3.349, 21.736], [6.363, -2.426, 21.736], [3.7, -1.504, 21.736], [1.037, -0.581, 21.736], [5.298, -5.501, 24.003], [2.635, -4.578, 24.003], [7.961, -6.423, 24.003], [4.765, -2.734, 24.003], [2.102, -1.811, 24.003], [7.428, -3.656, 24.003], [5.83, -8.268, 24.003], [3.168, -7.346, 24.003], [8.493, -9.191, 24.003]]}, "work_of_adhesion_is_capped": "The calculated work to part is larger than the metal's own work of cohesion, so the work of adhesion is the latter. The work to part is the interface's, and a margin of under about 0.1 J/m² doesn't settle which would break first.", "notes_on_the_results": {"warnings": ["By PET-MAD's energies of known phases, these two would react, by 0.25 eV an atom. This is their contact before any new phase has grown."]}, "run_times": ["search of a film's placings with PET-MAD (92 atoms): 52 s on 16 vCPUs (AMD EPYC).", "r²SCAN+rVV10 relaxation of a slab, 5 runs (36 to 92 atoms): 37 to 356 s each on 16 vCPUs (AMD EPYC, Intel Xeon)."]}